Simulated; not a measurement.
{"formula": "SrRhTeO6", "space_group": "P312", "property": "band gap and magnetic moments under pressure", "method": {"name": "r²SCAN, from cells of slightly less and more volume with the shape and atoms relaxed, at 0 K", "program": "dft", "known_error": "In our tests of r²SCAN on nine mostly stiff crystals without moments, the gap's dE/d ln V was on average 1.0 eV from the measured one and its dE/dP 7 meV per GPa, though a soft crystal's error per GPa can be many times that, and those tests say nothing of a magnet's slopes."}, "notes": ["The slopes leave out spin–orbit coupling, which can change them.", "The remaining notes are on the crystal's structure and ground state.", "The magnetic orders were compared without spin–orbit coupling, which is strong on Rh, and can change which is lowest.", "r²SCAN can choose the wrong magnetic order, or give one to a crystal that really has none."], "caution": "Some of these results are doubtful; see the notes after them.", "values": {"gap_slope_with_pressure_meV_per_GPa": -6.2, "gap_slope_with_log_volume_eV": 0.59, "least_direct_gap_slope_with_log_volume_eV": 0.57, "log_moment_slope_with_log_volume": 0.08, "hydrostatic_bulk_modulus_GPa": 95.0}, "structure": {"cell": {"a": 5.209, "c": 5.4}, "sites": [["Sr", "1a", 0, 0, 0], ["Rh", "1d", "1/3", "2/3", 0.5], ["Te", "1f", "2/3", "1/3", 0.5], ["O", "6l", 0.3778, 0.0073, 0.7012]], "relaxed_in": "r²SCAN", "starting_structure": "a calculated one, made by putting other elements into a structure from the Materials Project or the Crystallography Open Database and relaxing it with the learned potential PET-OMat"}, "ground_state": {"method": "r²SCAN", "program": "dft", "energy_above_hull_meV_per_atom": 9, "band_gap_eV": 0.32, "band_gap_with_spin_orbit_eV": 0.32, "magnetic_order": "ferromagnetic", "kind_of_order_is_decided_in_this_method": false}, "notes_on_the_results": {"notes": ["With 1% less and more volume (steps of 0.01 in ln V), and the shape and atoms relaxed, in the same magnetic order, the pressure changes by +0.97 and −0.93 GPa, which is a bulk modulus of 95.0 GPa. Each 1% of volume changes a by 0.17% and c by 0.67%.", "The r²SCAN gap changes by −6 meV when squeezed and by +6 meV when stretched, so dE/d ln V is 0.59 eV and dE/dP is −6.2 meV per GPa.", "The least direct gap changes by −6 meV when squeezed and by +6 meV when stretched, so its dE/d ln V is 0.57 eV and its dE/dP is −6.0 meV per GPa.", "The integral of the spin density's size, which is 0.12 μB per atom, changes by −0.08% when squeezed and by +0.08% when stretched, so d ln m/d ln V is 0.08. The net moment doesn't change.", "A slope of under 1 eV in the volume is within the method's error, so even its sign is unsure.", "The remaining notes are on the crystal's structure and ground state.", "The magnetic order is undecided, since the lowest states are too close to rank with confidence.", "A distortion to a lower symmetry strains the crystal by up to 1.4% and shifts atoms by up to 0.05 Å, which is averaged out in the structure that is given.", "Without a U, the gap in r²SCAN of a compound with moments on an open d shell can be several times too narrow."]}, "run_times": {"this_property": ["r²SCAN relaxation in a fixed cell, 7 runs (9 atoms, 300 k-points, spin-polarised): from 15 s (1 step) to 46 s (7 steps) on 16 vCPUs (AMD EPYC), summing to 3.7 min.", "r²SCAN single point with band energies, 3 runs (9 atoms, 300 k-points, bands at 70 k-points, spin-polarised): 16 to 23 s each on 16 vCPUs (AMD EPYC), summing to 61 s.", "Together these used 76 vCPU-minutes."]}}